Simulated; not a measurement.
{"formula": "B4C", "space_group": "Cm", "property": "point defect", "of": {"defect": "Cl on C's site", "site": ["C", "2a", 0.5729, 0, 0.9234]}, "method": {"name": "HSE06 supercell at one k-point, with the atoms relaxed from where r²SCAN left them after a search in PBEsol, and corrected for its size, with r²SCAN's changes of energy in a larger supercell of 315 atoms", "program": "VASP 6.6.1, with our DFT code for the band gap and the permittivities, and pydefect 0.10.1 for the correction", "known_error": "This sort of defect wasn't checked systematically, but donors' levels deeper than 0.1 eV were 0.3 eV from measured ones on average, and anion vacancies' 0.5 eV; those tests had no larger supercell and no relaxation in the hybrid. This method failed a later check on impurities of many sorts, though it would have passed without the cases in Ge. It missed 11 of 52 measured levels, and we allowed at most a fifth. With each missed one put at a band edge, it was off by 17% of the gap on average, and a guess of mid-gap by 24%. That leaves out 54 more, which it hadn't settled or hadn't been run for. Of the 33 in hosts other than Ge it missed 2, and was off by 9%, against that guess's 24%."}, "notes": ["Only the nearest neighbours are listed, so longer bonds may be left out. An element's sites are numbered in the order in which the structure lists them.", "The remaining notes are on the crystal's structure and ground state.", "The gap in r²SCAN is typically 20 to 30% too narrow, by our tests."], "caution": "Some of these results are doubtful; see the notes after them.", "structure": {"cell": {"a": 8.753, "b": 5.594, "c": 5.045, "beta": 118.8}, "sites": [["B", "2a", 0, 0, 0], ["B", "2a", 0.1853, 0, 0.6569], ["B", "2a", 0.3835, 0, 0.6313], ["B", "2a", 0.694, 0, 0.8085], ["B", "4b", 0.0249, 0.1625, 0.324], ["B", "4b", 0.1327, 0.2567, 0.1186], ["B", "4b", 0.251, 0.2543, 0.5142], ["B", "4b", 0.3567, 0.161, 0.3041], ["C", "2a", 0.1965, 0, 0.9945], ["C", "2a", 0.5729, 0, 0.9234], ["C", "2a", 0.8176, 0, 0.701]], "relaxed_in": "r²SCAN", "starting_structure": "a calculated one from the Alexandria database"}, "values": {"host_band_gap_eV": 3.79, "stable_charges": [3, 2, 1, 0, -2], "transition_levels": [{"charges": "+3/+2", "above_valence_band_eV": 0.72, "below_conduction_band_eV": 3.07}, {"charges": "+2/+1", "above_valence_band_eV": 1.19, "below_conduction_band_eV": 2.6}, {"charges": "+1/0", "above_valence_band_eV": 2.23, "below_conduction_band_eV": 1.56}, {"charges": "0/-2", "above_valence_band_eV": 3.13, "below_conduction_band_eV": 0.66}], "capture_of_a_carrier": {"charge_before": 0, "captures": "hole", "zero_phonon_line_eV": 2.23, "relaxation_energy_eV": 0.3, "mean_phonon_energy_meV": 75, "huang_rhys_factor": null, "classical_barrier_to_nonradiative_capture_eV": 3.16, "emission_peak_if_radiative_eV": 1.94, "emission_width_at_300_K_eV": 0.37}}, "ground_state": {"method": "r²SCAN", "program": "our DFT code", "energy_above_hull_meV_per_atom": 0, "magnetic_order": "none"}, "notes_on_the_results": {"notes": ["Charges from +3 to −3 were calculated, in a supercell of 120 atoms whose images lie 10.1 Å apart. There, at one mean-value k-point, away from Γ, VASP relaxed 101 defect structures with PBEsol, and then, with r²SCAN, the best at each charge that the defect held. A relaxation stops, often at its first step in the second functional, once it is predicted to gain under 4 meV more in the first or 8 meV in the second, and that gain is counted. One that runs out of steps may have up to 50 meV left. The size correction (after Kumagai and Oba) uses a static permittivity of 7.3 to 8.2 by axis. Each of three sites of C had its own search through the charges. The numbers here are for the site C2, on which the defect costs least in r²SCAN, to within 0.05 eV, at a charge of 0.", "VASP then relaxed the perfect cell and seven of the defect's structures in HSE06, on the same lattice. The perfect cell's atoms hardly moved. The valence-band top is the perfect cell's highest level, moved by r²SCAN's step from its k-point to the true top. The gap of 3.79 eV is HSE06's by our DFT code on r²SCAN's structure, less the 0.01 eV by which relaxing narrowed it at the cell's k-point.", "With r²SCAN, VASP also relaxed the states that are stable or nearly so in a larger supercell, of 315 atoms whose images lie 13.3 Å apart, and corrected them likewise. That changed their energies by +0.03 eV at +3, −0.01 eV at +2, 0.00 eV at +1, +0.19 eV at 0, +0.38 eV at −1 and +0.60 eV at −2. HSE06 wasn't run in that cell, and its energies at those charges are given the same changes. A still larger cell might move a level by up to as much again, either way.", "As the Fermi level rises through the gap, the defect's charge goes from +3 to +2, then +1, then 0, then −2. (+3/+2) lies 0.72 eV above the valence-band top and 3.07 eV below the conduction-band bottom. (+2/+1) lies 1.19 eV above the valence-band top and 2.60 eV below the conduction-band bottom. (+1/0) lies 2.23 eV above the valence-band top and 1.56 eV below the conduction-band bottom. (0/−2) lies 3.13 eV above the valence-band top and 0.66 eV below the conduction-band bottom. It takes more than one electron at once (negative U), and there the charge −1 lies 0.11 eV higher.", "Counting from the valence-band top, the study from r²SCAN's energies, in HSE06's gap of 3.80 eV on r²SCAN's structure, has (+3/+2) at 0.67 eV; (+2/+1) at 1.29 eV; (+1/0) at 2.21 eV; (0/−2) at 3.15 eV.", "At a charge of +3, it has 3 B at 1.77 to 1.82 Å, where C had 4 B at 1.44 to 1.61 Å (of which 1 B is now 2.36 Å away), and one B atom has moved 1.4 Å off its site. At a charge of +2, with one unpaired electron and 59% of the atoms' spin on two B and one C, it has 3 B at 1.82 to 1.85 Å, where C had 4 B at 1.44 to 1.61 Å (of which 1 B is now 2.78 Å away), and one B atom has moved 1.9 Å away from the defect's site. At a charge of +1, it has 3 B at 1.83 to 1.86 Å, where C had 4 B at 1.44 to 1.61 Å (of which 1 B is now 2.79 Å away), and one B atom has moved 1.9 Å away from the defect's site. At a charge of 0, with one unpaired electron and 48% of the atoms' spin on two B and one C, it has 3 B at 1.85 Å, where C had 4 B at 1.44 to 1.61 Å (of which 1 B is now 2.91 Å away), and lies 0.3 Å off the site, and one B atom has moved 2.0 Å away from the defect's site. At a charge of −2, with one unpaired electron and 32% of the atoms' spin on two B, it has 3 B at 1.86 Å, where C had 4 B at 1.44 to 1.61 Å (of which 1 B is now 2.93 Å away), and lies 0.3 Å off the site, and one B atom has moved 2.0 Å away from the defect's site.", "The defect's own relaxation in HSE06 gained 0.01 eV at +3, 0.02 eV at +2, 0.01 eV at +1, 0.02 eV at 0, 0.02 eV at −1, 0.02 eV at −2 and 0.01 eV at −3.", "At a charge of 0 the defect can capture a hole from the valence-band top, which frees 2.23 eV. The atoms then move, by 4.6 amu^½ Å in mass-weighted distance, and give 0.30 eV to phonons, so the emission peaks at 1.94 eV. By the forces that set off that motion, the phonons' mean energy is 75 meV, and so the Huang–Rhys factor is 4.0. That makes the band 0.35 eV wide at half its height in the cold, and 0.37 eV at 300 K. The two states' parabolas cross 3.2 eV up, which is the classical barrier to capture without light. Any error in HSE06's gap passes into these energies. Stiff modes rule the phonons' mean energy, and far softer ones the atoms' motion, so that Huang–Rhys factor can't be trusted. In our one test, HSE06 put the emission of C in GaN 0.6 eV too low.", "The levels on the other sites are only for information, and are from r²SCAN's energies in the first supercell, counted from HSE06's valence-band top. On C3 it costs 0.51 eV more in mid-gap, and has (+3/+2) at 0.91 eV; (+2/+1) at 1.95 eV; (+1/−1) at 2.46 eV. On C1 it costs 0.40 eV more in mid-gap, and has (+3/+2) at 0.56 eV; (+2/+1) at 0.81 eV; (+1/0) at 1.78 eV; (0/−1) at 2.41 eV.", "In the study in r²SCAN, the last two electrons at a charge of −2 leave the spin as it was, and this Cl's bonds about as long. So they may be a pair that the perfect crystal would trap too, which wasn't calculated, and that charge may not be the defect's own. HSE06 often makes so wide a gap too narrow, by a few tenths of an eV or, in the widest, by over 2 eV, so levels may lie further from one edge or both than is given, and one just inside the true gap may be missed.", "The functionals r²SCAN, HSE06 and DD-RSH-CAM agree that this defect can turn positive (a donor level) or negative (an acceptor level), and that it is stable at a charge of +3, +2, +1, 0 and −2. A level counts here however deep it is, and needn't dope the crystal. Further charges may be stable in r²SCAN. Of the levels that can be compared, (+3/+2) differs most: r²SCAN, HSE06 and DD-RSH-CAM put it 18%, 19% and 21% of the way up their gaps, and differ by 3% of the gap. These results aren't independent: each hybrid starts from r²SCAN's structures and spins and tries no other charge, and r²SCAN takes HSE06's band edges."]}, "run_times": {"this_property": ["Our DFT code, r²SCAN single point (15 atoms, 80 k-points): 5 s on 4 vCPUs (AMD EPYC).", "Our DFT code, HSE06 single point with band energies (15 atoms, 60 k-points, bands at 4 k-points): 23 s on 16 vCPUs (AMD EPYC).", "Our DFT code, r²SCAN single point with band energies (15 atoms, 180 k-points, bands at 4 k-points): 7 s on 4 vCPUs (AMD EPYC).", "Our DFT code, r²SCAN DFPT Γ-point phonons, permittivity and Born charges with their ground state (15 atoms, 80 k-points, further k-points of its own for the field's response): 17 s on 16 vCPUs (AMD EPYC).", "pydefect, finite-size charge corrections, 121 runs: 2 to 5 s each on 4 vCPUs, summing to 4.9 min.", "Its runs, timed or not, include those on the perfect crystal, and the semilocal search for the defect's structures."]}}